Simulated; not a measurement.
{"formula": "SrZnB2O5", "space_group": "C2", "property": "quasiparticle band gap", "method": {"name": "G₀W₀ from r²SCAN with the DFT code's correction for the incomplete basis and the self-energy's off-diagonal terms, without phonons or spin–orbit coupling, but for the values that name the coupling", "program": "The DFT code, with the basis correction and the off-diagonal terms from", "known_error": "In our tests on 8 compounds of Zn, G₀W₀ from r²SCAN with the basis correction and the self-energy's diagonal alone missed 4 measured band gaps by 0.3 eV on average (by 11% in the median) and by 0.6 at worst, and was too wide in 3 and too narrow in 1. It lay from 0.13 eV below to 1.20 eV above the 4 measured optical gaps, which excitons can lower, and differed from them by 18% in the median. Spin–orbit coupling was included in those tests. This record also has the off-diagonal terms, which usually narrow the gaps of Zn's oxides. With them and with spin–orbit coupling, in 3 compounds of Zn, G₀W₀ from r²SCAN missed 3 measured band gaps by 0.2 eV on average (by 9% in the median) and by 0.3 at worst, and was too wide in 2 and too narrow in 1."}, "notes": ["For the gap with spin–orbit coupling, each band edge is moved as the coupling moves it in r²SCAN.", "Excitons absorb light below this gap: by some tens of meV in a covalent semiconductor, by up to several tenths of an eV in an oxide, and by 1 to 4 eV where molecular ions or separate groups, such as NO₂⁻ or VO₄³⁻, hold them.", "Coordinates of k are in the reciprocal axes of the conventional cell."], "values": {"band_gap_eV": 6.83, "gap_type": "indirect", "valence_top_at": "near k = (0.64, 0, −0.3)", "conduction_bottom_at": "Γ", "least_direct_gap_eV": 7.38, "least_direct_gap_at": "Γ", "numerical_error_eV": 0.27, "quasiparticle_weight_at_valence_top": 0.8, "quasiparticle_weight_at_conduction_bottom": 0.86, "gap_between_the_same_states_in_r²SCAN_eV": 4.26, "gap_between_the_same_states_with_bare_exchange_eV": 14.4, "band_gap_with_spin_orbit_eV": 6.82, "least_direct_gap_with_spin_orbit_eV": 7.37}, "structure": {"cell": {"a": 6.214, "b": 9.062, "c": 3.816, "beta": 98.05}, "sites": [["Sr", "2a", 0, 0, 0], ["Zn", "2b", 0, 0.4157, 0.5], ["B", "4c", 0.1789, 0.7046, 0.3702], ["O", "2b", 0, 0.7716, 0.5], ["O", "4c", 0.1991, 0.2922, 0.8123], ["O", "4c", 0.226, 0.5591, 0.4235]], "relaxed_in": "r²SCAN", "starting_structure": "a calculated one, made by putting other elements into a structure from the Materials Project or the Crystallography Open Database and relaxing it with the learned potential PET-OMat"}, "ground_state": {"method": "r²SCAN", "program": "dft", "energy_above_hull_meV_per_atom": 23, "band_gap_eV": 4.26, "magnetic_order": "none"}, "notes_on_the_results": {"notes": ["On 48 k-points, with the screening and the empty bands cut off at 100 eV, G₀W₀'s gap is an unconverged 6.25 eV between the two states that form the edges with the basis correction, but before the bands mix. Extrapolating the mesh, from 24 and 48 points, changes that by −0.01 eV. The DFT code's own correction for the incomplete basis, taken from two further runs on that finer mesh, one without it and one with it and with the program's own choice of bands and screening cutoff, changes it by +0.67 eV. The self-energy's off-diagonal terms, which let the bands mix, are from one more run on that mesh, and change the gap by −0.08 eV. An edge lies between the mesh's points, where the correction is interpolated. The numerical error is about ±0.27 eV, mostly from the basis. The basis's share of that error isn't measured for this crystal, but is taken as 40% of the correction, and at least 0.25 eV. That of the mixing isn't estimated, and is left out.", "Where r²SCAN mixes Zn's filled 3d levels into the valence top, the off-diagonal terms can undo part of that and raise the top, though no second code has checked by how much.", "The weights Z, the gaps between the same states and any remark on the bands' order are for the states before they mix.", "The compact d levels of Zn converge very slowly with the basis in GW, so where they form a band edge, the gap rests on the DFT code's correction for that basis, and may be off by a few tenths of an eV. Its accuracy isn't established for Zn, where the error may be larger.", "Spin–orbit coupling changes r²SCAN's gap by under 0.02 eV.", "The quasiparticle equation is linearised, but for the off-diagonal terms' effect, which is the difference between its roots with and without them. The weights Z are from the runs without the basis correction.", "The DFT code gives the quasiparticle levels and their correction for the basis, and our own scripts extrapolate them in k-points and interpolate them onto a denser mesh of k-points."]}, "run_times": {"this_property": ["G₀W₀@r²SCAN quasiparticle energies with their ground state, 2 runs (9 atoms, 271 bands, 100 eV screening cutoff): 23 s (24 k-points) and 45 s (48 k-points) on 4 vCPUs (Intel Xeon).", "r²SCAN single point with band energies, 2 runs (9 atoms, 96 k-points): 9 s (bands at 1 k-point) and 10 s (bands at 22 k-points) on 4 vCPUs (Intel Xeon).", "G₀W₀@r²SCAN quasiparticle energies without the basis correction, with their ground state (9 atoms, 48 k-points, 271 bands, 100 eV screening cutoff): 1.7 min on 4 vCPUs (Intel Xeon).", "G₀W₀@r²SCAN quasiparticle energies with the basis correction, with their ground state (9 atoms, 48 k-points, 181 bands, 101 eV screening cutoff): 1.8 min on 4 vCPUs (Intel Xeon).", "G₀W₀@r²SCAN quasiparticle energies with the basis correction and off-diagonal terms, with their ground state (9 atoms, 48 k-points, 181 bands, 101 eV screening cutoff): 80 s on 4 vCPUs (Intel Xeon).", "r²SCAN+SOC single point with band energies (9 atoms, 96 k-points, with a search for the band edges over many further k-points): 18 s on 16 vCPUs (Intel Xeon).", "Together these used 30 vCPU-minutes."]}}